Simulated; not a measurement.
{"material": "amorphous Be₀.₇La₀.₃O₁.₁₅ on GaN", "family": "amorphous insulators on GaN and silicon carbide", "design": {"channel": "GaN", "host": "Be", "guest": "La", "share": 0.3, "nitrogen": 0}, "what": "one periodic stack of amorphous Be₀.₇La₀.₃O₁.₁₅ and GaN(0001), with two interfaces", "formula": "Be42Ga120La18H18N120O78", "method": "Quenched from the melt with the learned potential PET-MAD, and partly relaxed in r²SCAN with the channel's inner planes held. The barriers use this stack's line-up, HSE06 edges for the channel, and dielectric-dependent PBE0 edges for the vibrating glass. The channel is two mirrored halves, whose backs are capped with hydrogen and face each other across a gap.", "check_against_measurements": {"summary": "Barriers for holes were compared with 18 photoemission values from three groups, mostly of simple oxides on GaN. A change of insulator within one group's values was 0.63 eV off, against 1.03 eV for predicting no change, but among the metal oxides alone it was hardly better than predicting no change. Barriers for electrons failed the same check (1.6 eV off, no better than no change), and oxynitrides, the interface's own dipole and the other properties are unchecked.", "properties": {"barrier for holes": {"bar": "missed, with an error in a change of 0.63 eV, where 0.5 was allowed and predicting no change gives 1.03", "least_change_taken_as_resolved": "0.65 eV"}}, "failed": {"barrier for electrons": "an error in a change of 1.63 eV, against a bar of 0.50 and 1.60 for predicting no change"}}, "known_limit": "Against 12 measured cases on GaN and SiC, ten of this method's conduction edges were within about 0.8 eV, as often high as low. MgO's was about 3 eV too low, and that of an oxide of Al and Ti 1.5 eV too high. So a change in the barrier for electrons between insulators was no better than predicting none.", "caveats": ["By our own rule, a cell is partly crystallised if its cations' strongest Bragg peak is over half a perfect crystal's. Glassy ones have 0.15 to 0.4 of it, and some lie between.", "The hybrid's gaps of these glasses can miss those of real films by about 2 eV either way. Silica's is 9.9 eV against a measured 8.9 (Afanas'ev and Stesmans, 2000), and MgO's barriers on GaN are 2.3 eV for holes and 0.1 for electrons, against a measured 1.2 and 2.8 (Supardan and colleagues, 2019)."], "quench_ps": 14.4, "partly_crystallised": false, "strongest_bragg_peak_of_the_cations": 0.113, "barriers_ev": {"electrons": 2.123, "holes": 1.301}, "r2scan_gap_at_one_k_point_ev": 2.432, "largest_force_left_ev_angstrom": 0.072, "structure_from_learned_potential": {"lattice_angstrom": [[9.567, 5.524, 0.0], [-9.567, 5.524, 0.0], [0.0, 0.0, 45.899]], "sites_fractional": [["Ga", 0.9934, 0.4969, 0.6123], ["Ga", 0.1623, 0.8344, 0.6098], ["Ga", 0.998, 0.0004, 0.6091], ["Ga", 0.1655, 0.335, 0.6108], ["Ga", 0.3295, 0.6667, 0.6112], ["Ga", 0.3319, 0.1651, 0.6097], ["Ga", 0.5021, 0.4961, 0.6148], ["Ga", 0.6581, 0.8271, 0.6086], ["Ga", 0.4977, 0.0007, 0.6086], ["Ga", 0.6658, 0.3287, 0.6106], ["Ga", 0.8377, 0.6799, 0.6103], ["Ga", 0.8315, 0.1653, 0.6133], ["N", 0.1604, 0.6635, 0.598], ["N", 0.3297, 0.9993, 0.596], ["N", 0.1652, 0.1684, 0.5962], ["N", 0.3364, 0.5007, 0.5989], ["N", 0.4939, 0.8324, 0.5958], ["N", 0.5007, 0.3316, 0.5976], ["N", 0.6627, 0.6613, 0.5973], ["N", 0.8286, 0.9981, 0.598], ["N", 0.6687, 0.1657, 0.5964], ["N", 0.8297, 0.5037, 0.5986], ["N", 0.0006, 0.8381, 0.5948], ["N", 0.9972, 0.3322, 0.5978], ["Ga", 0.1657, 0.6658, 0.5551], ["Ga", 0.3326, 0.0001, 0.554], ["Ga", 0.1666, 0.1671, 0.5542], ["Ga", 0.3346, 0.5001, 0.5555], ["Ga", 0.4988, 0.833, 0.5539], ["Ga", 0.5004, 0.3338, 0.555], ["Ga", 0.6656, 0.6647, 0.5548], ["Ga", 0.8329, 0.0006, 0.5548], ["Ga", 0.6677, 0.1668, 0.5543], ["Ga", 0.8331, 0.5007, 0.5552], ["Ga", 0.0001, 0.8338, 0.5534], ["Ga", 0.9994, 0.333, 0.5551], ["N", 0.0, 0.5, 0.5408], ["N", 0.1667, 0.8333, 0.5408], ["N", 0.0, 0.0, 0.5408], ["N", 0.1667, 0.3333, 0.5408], ["N", 0.3333, 0.6667, 0.5408], ["N", 0.3333, 0.1667, 0.5408], ["N", 0.5, 0.5, 0.5408], ["N", 0.6667, 0.8333, 0.5408], ["N", 0.5, 0.0, 0.5408], ["N", 0.6667, 0.3333, 0.5408], ["N", 0.8333, 0.6667, 0.5408], ["N", 0.8333, 0.1667, 0.5408], ["Ga", 0.0, 0.5, 0.4981], ["Ga", 0.1667, 0.8333, 0.4981], ["Ga", 0.0, 0.0, 0.4981], ["Ga", 0.1667, 0.3333, 0.4981], ["Ga", 0.3333, 0.6667, 0.4981], ["Ga", 0.3333, 0.1667, 0.4981], ["Ga", 0.5, 0.5, 0.4981], ["Ga", 0.6667, 0.8333, 0.4981], ["Ga", 0.5, 0.0, 0.4981], ["Ga", 0.6667, 0.3333, 0.4981], ["Ga", 0.8333, 0.6667, 0.4981], ["Ga", 0.8333, 0.1667, 0.4981], ["N", 0.1667, 0.6667, 0.4842], ["N", 0.3333, 1.0, 0.4842], ["N", 0.1667, 0.1667, 0.4842], ["N", 0.3333, 0.5, 0.4842], ["N", 0.5, 0.8333, 0.4842], ["N", 0.5, 0.3333, 0.4842], ["N", 0.6667, 0.6667, 0.4842], ["N", 0.8333, 1.0, 0.4842], ["N", 0.6667, 0.1667, 0.4842], ["N", 0.8333, 0.5, 0.4842], ["N", 0.0, 0.8333, 0.4842], ["N", 1.0, 0.3333, 0.4842], ["Ga", 0.1667, 0.6667, 0.4415], ["Ga", 0.3333, 1.0, 0.4415], ["Ga", 0.1667, 0.1667, 0.4415], ["Ga", 0.3333, 0.5, 0.4415], ["Ga", 0.5, 0.8333, 0.4415], ["Ga", 0.5, 0.3333, 0.4415], ["Ga", 0.6667, 0.6667, 0.4415], ["Ga", 0.8333, 1.0, 0.4415], ["Ga", 0.6667, 0.1667, 0.4415], ["Ga", 0.8333, 0.5, 0.4415], ["Ga", 0.0, 0.8333, 0.4415], ["Ga", 1.0, 0.3333, 0.4415], ["N", 0.0, 0.5, 0.4276], ["N", 0.1667, 0.8333, 0.4276], ["N", 0.0, 0.0, 0.4276], ["N", 0.1667, 0.3333, 0.4276], ["N", 0.3333, 0.6667, 0.4276], ["N", 0.3333, 0.1667, 0.4276], ["N", 0.5, 0.5, 0.4276], ["N", 0.6667, 0.8333, 0.4276], ["N", 0.5, 0.0, 0.4276], ["N", 0.6667, 0.3333, 0.4276], ["N", 0.8333, 0.6667, 0.4276], ["N", 0.8333, 0.1667, 0.4276], ["Ga", 0.0, 0.5, 0.385], ["Ga", 0.1667, 0.8333, 0.385], ["Ga", 0.0, 0.0, 0.385], ["Ga", 0.1667, 0.3333, 0.385], ["Ga", 0.3333, 0.6667, 0.385], ["Ga", 0.3333, 0.1667, 0.385], ["Ga", 0.5, 0.5, 0.385], ["Ga", 0.6667, 0.8333, 0.385], ["Ga", 0.5, 0.0, 0.385], ["Ga", 0.6667, 0.3333, 0.385], ["Ga", 0.8333, 0.6667, 0.385], ["Ga", 0.8333, 0.1667, 0.385], ["N", 0.1667, 0.6667, 0.371], ["N", 0.3333, 1.0, 0.371], ["N", 0.1667, 0.1667, 0.371], ["N", 0.3333, 0.5, 0.371], ["N", 0.5, 0.8333, 0.371], ["N", 0.5, 0.3333, 0.371], ["N", 0.6667, 0.6667, 0.371], ["N", 0.8333, 1.0, 0.371], ["N", 0.6667, 0.1667, 0.371], ["N", 0.8333, 0.5, 0.371], ["N", 0.0, 0.8333, 0.371], ["N", 1.0, 0.3333, 0.371], ["H", 0.3333, 1.0, 0.3488], ["H", 0.1667, 0.1667, 0.3488], ["H", 0.3333, 0.5, 0.3488], ["H", 0.5, 0.8333, 0.3488], ["H", 0.6667, 0.6667, 0.3488], ["H", 0.6667, 0.1667, 0.3488], ["H", 0.8333, 0.5, 0.3488], ["H", 0.0, 0.8333, 0.3488], ["H", 1.0, 0.3333, 0.3488], ["Ga", 0.007, 0.5053, 0.0017], ["Ga", 0.1743, 0.8338, 0.002], ["Ga", 0.0022, 0.9964, 0.9993], ["Ga", 0.1628, 0.3316, 0.0008], ["Ga", 0.337, 0.6656, 0.9993], ["Ga", 0.3347, 0.1714, 0.0022], ["Ga", 0.5057, 0.5023, 0.0014], ["Ga", 0.6749, 0.8363, 0.9968], ["Ga", 0.5015, 0.9994, 0.0009], ["Ga", 0.6639, 0.3322, 0.0015], ["Ga", 0.8386, 0.666, 0.0013], ["Ga", 0.8319, 0.1714, 0.9993], ["N", 0.1737, 0.6682, 0.0156], ["N", 0.3369, 0.0048, 0.0145], ["N", 0.1643, 0.164, 0.0145], ["N", 0.3351, 0.4979, 0.0133], ["N", 0.506, 0.8332, 0.0125], ["N", 0.5009, 0.3354, 0.0158], ["N", 0.6728, 0.6714, 0.0138], ["N", 0.8371, 0.0047, 0.0123], ["N", 0.6651, 0.1661, 0.0151], ["N", 0.8342, 0.4969, 0.0143], ["N", 0.0049, 0.8316, 0.0142], ["N", 0.9989, 0.3351, 0.0143], ["Ga", 0.1679, 0.6667, 0.0573], ["Ga", 0.3342, 0.0009, 0.057], ["Ga", 0.1658, 0.166, 0.0568], ["Ga", 0.3334, 0.4998, 0.0563], ["Ga", 0.5013, 0.833, 0.0558], ["Ga", 0.5003, 0.3337, 0.0575], ["Ga", 0.6676, 0.6681, 0.0564], ["Ga", 0.8335, 0.0005, 0.0555], ["Ga", 0.6667, 0.1665, 0.057], ["Ga", 0.8334, 0.4993, 0.0568], ["Ga", 0.0007, 0.8334, 0.0567], ["Ga", 0.9994, 0.3331, 0.0567], ["N", 0.0, 0.5, 0.0705], ["N", 0.1667, 0.8333, 0.0705], ["N", 0.0, 0.0, 0.0705], ["N", 0.1667, 0.3333, 0.0705], ["N", 0.3333, 0.6667, 0.0705], ["N", 0.3333, 0.1667, 0.0705], ["N", 0.5, 0.5, 0.0705], ["N", 0.6667, 0.8333, 0.0705], ["N", 0.5, 0.0, 0.0705], ["N", 0.6667, 0.3333, 0.0705], ["N", 0.8333, 0.6667, 0.0705], ["N", 0.8333, 0.1667, 0.0705], ["Ga", 0.0, 0.5, 0.1132], ["Ga", 0.1667, 0.8333, 0.1132], ["Ga", 0.0, 0.0, 0.1132], ["Ga", 0.1667, 0.3333, 0.1132], ["Ga", 0.3333, 0.6667, 0.1132], ["Ga", 0.3333, 0.1667, 0.1132], ["Ga", 0.5, 0.5, 0.1132], ["Ga", 0.6667, 0.8333, 0.1132], ["Ga", 0.5, 0.0, 0.1132], ["Ga", 0.6667, 0.3333, 0.1132], ["Ga", 0.8333, 0.6667, 0.1132], ["Ga", 0.8333, 0.1667, 0.1132], ["N", 0.1667, 0.6667, 0.1271], ["N", 0.3333, 1.0, 0.1271], ["N", 0.1667, 0.1667, 0.1271], ["N", 0.3333, 0.5, 0.1271], ["N", 0.5, 0.8333, 0.1271], ["N", 0.5, 0.3333, 0.1271], ["N", 0.6667, 0.6667, 0.1271], ["N", 0.8333, 1.0, 0.1271], ["N", 0.6667, 0.1667, 0.1271], ["N", 0.8333, 0.5, 0.1271], ["N", 0.0, 0.8333, 0.1271], ["N", 1.0, 0.3333, 0.1271], ["Ga", 0.1667, 0.6667, 0.1698], ["Ga", 0.3333, 1.0, 0.1698], ["Ga", 0.1667, 0.1667, 0.1698], ["Ga", 0.3333, 0.5, 0.1698], ["Ga", 0.5, 0.8333, 0.1698], ["Ga", 0.5, 0.3333, 0.1698], ["Ga", 0.6667, 0.6667, 0.1698], ["Ga", 0.8333, 1.0, 0.1698], ["Ga", 0.6667, 0.1667, 0.1698], ["Ga", 0.8333, 0.5, 0.1698], ["Ga", 0.0, 0.8333, 0.1698], ["Ga", 1.0, 0.3333, 0.1698], ["N", 0.0, 0.5, 0.1837], ["N", 0.1667, 0.8333, 0.1837], ["N", 0.0, 0.0, 0.1837], ["N", 0.1667, 0.3333, 0.1837], ["N", 0.3333, 0.6667, 0.1837], ["N", 0.3333, 0.1667, 0.1837], ["N", 0.5, 0.5, 0.1837], ["N", 0.6667, 0.8333, 0.1837], ["N", 0.5, 0.0, 0.1837], ["N", 0.6667, 0.3333, 0.1837], ["N", 0.8333, 0.6667, 0.1837], ["N", 0.8333, 0.1667, 0.1837], ["Ga", 0.0, 0.5, 0.2263], ["Ga", 0.1667, 0.8333, 0.2263], ["Ga", 0.0, 0.0, 0.2263], ["Ga", 0.1667, 0.3333, 0.2263], ["Ga", 0.3333, 0.6667, 0.2263], ["Ga", 0.3333, 0.1667, 0.2263], ["Ga", 0.5, 0.5, 0.2263], ["Ga", 0.6667, 0.8333, 0.2263], ["Ga", 0.5, 0.0, 0.2263], ["Ga", 0.6667, 0.3333, 0.2263], ["Ga", 0.8333, 0.6667, 0.2263], ["Ga", 0.8333, 0.1667, 0.2263], ["N", 0.1667, 0.6667, 0.2403], ["N", 0.3333, 1.0, 0.2403], ["N", 0.1667, 0.1667, 0.2403], ["N", 0.3333, 0.5, 0.2403], ["N", 0.5, 0.8333, 0.2403], ["N", 0.5, 0.3333, 0.2403], ["N", 0.6667, 0.6667, 0.2403], ["N", 0.8333, 1.0, 0.2403], ["N", 0.6667, 0.1667, 0.2403], ["N", 0.8333, 0.5, 0.2403], ["N", 0.0, 0.8333, 0.2403], ["N", 1.0, 0.3333, 0.2403], ["H", 0.3333, 1.0, 0.2625], ["H", 0.1667, 0.1667, 0.2625], ["H", 0.3333, 0.5, 0.2625], ["H", 0.5, 0.8333, 0.2625], ["H", 0.6667, 0.6667, 0.2625], ["H", 0.6667, 0.1667, 0.2625], ["H", 0.8333, 0.5, 0.2625], ["H", 0.0, 0.8333, 0.2625], ["H", 1.0, 0.3333, 0.2625], ["O", 0.2611, 0.0479, 0.8348], ["O", 0.2932, 0.3511, 0.7583], ["Be", 0.5898, 0.4256, 0.9018], ["O", 0.6263, 0.6384, 0.8567], ["La", 0.971, 0.335, 0.925], ["Be", 0.9651, 0.5484, 0.8181], ["O", 0.1618, 0.7527, 0.8619], ["La", 0.8276, 0.8744, 0.8605], ["O", 0.68, 0.5741, 0.9148], ["La", 0.1271, 0.6872, 0.7512], ["Be", 0.1587, 0.1661, 0.6518], ["Be", 0.2047, 0.2318, 0.9502], ["Be", 0.94, 0.7635, 0.7182], ["O", 0.957, 0.4613, 0.6519], ["O", 0.5436, 0.4989, 0.9618], ["Be", 0.646, 0.9491, 0.8062], ["O", 0.326, 0.6603, 0.9595], ["Be", 0.0503, 0.1221, 0.8995], ["Be", 0.9225, 0.0917, 0.7936], ["Be", 0.0123, 0.7149, 0.8589], ["O", 0.8667, 0.387, 0.8152], ["Be", 0.1996, 0.6808, 0.9492], ["O", 0.8828, 0.5015, 0.9162], ["Be", 0.4245, 0.7369, 0.7145], ["Be", 0.8276, 0.31, 0.6642], ["Be", 0.3559, 0.9586, 0.9473], ["O", 0.5453, 0.8043, 0.7923], ["Be", 0.6428, 0.1726, 0.9554], ["O", 0.0897, 0.3075, 0.7249], ["O", 0.2982, 0.1199, 0.7649], ["O", 0.9504, 0.6166, 0.7125], ["O", 0.5132, 0.8425, 0.6913], ["La", 0.4742, 0.6684, 0.9192], ["Be", 0.8141, 0.658, 0.8162], ["O", 0.1949, 0.7059, 0.9161], ["O", 0.3076, 0.1805, 0.6495], ["O", 0.7517, 0.1681, 0.8985], ["O", 0.5545, 0.1407, 0.6972], ["Be", 0.7607, 0.0367, 0.9043], ["O", 0.3414, 0.4691, 0.9013], ["O", 0.3403, 0.2988, 0.699], ["O", 0.7944, 0.1956, 0.9607], ["O", 0.0391, 0.8962, 0.6972], ["Be", 0.1501, 0.3482, 0.756], ["O", 0.8923, 0.0299, 0.9162], ["La", 0.6642, 0.3557, 0.7807], ["Be", 0.5188, 0.0652, 0.7267], ["Be", 0.3222, 0.2595, 0.7784], ["Be", 0.3232, 0.9949, 0.7627], ["O", 0.0321, 0.5455, 0.9617], ["La", 0.7718, 0.5392, 0.6761], ["La", 0.1511, 0.3061, 0.8424], ["O", 0.4851, 0.0179, 0.6478], ["La", 0.7817, 0.951, 0.6815], ["Be", 0.6852, 0.2609, 0.7151], ["Be", 0.0214, 0.8718, 0.6623], ["O", 0.6117, 0.9655, 0.8384], ["Be", 0.808, 0.5643, 0.8978], ["O", 0.2519, 0.8785, 0.7853], ["Be", 0.9684, 0.4129, 0.786], ["O", 0.7677, 0.7155, 0.7115], ["O", 0.6783, 0.3989, 0.7261], ["O", 0.7782, 0.0049, 0.729], ["Be", 0.391, 0.3209, 0.6672], ["O", 0.4627, 0.3087, 0.9163], ["O", 0.3013, 0.2517, 0.8672], ["O", 0.9555, 0.6784, 0.8269], ["La", 0.7656, 0.8163, 0.7569], ["O", 0.7063, 0.8359, 0.9568], ["La", 0.0784, 0.9416, 0.7995], ["O", 0.9872, 0.8089, 0.7527], ["O", 0.0389, 0.2497, 0.885], ["O", 0.5064, 0.7056, 0.7375], ["O", 0.3789, 0.3049, 0.8088], ["O", 0.8688, 0.7378, 0.6494], ["O", 0.9046, 0.449, 0.7587], ["O", 0.1257, 0.2987, 0.9617], ["O", 0.3698, 0.9548, 0.7345], ["O", 0.1974, 0.1854, 0.9186], ["Be", 0.5746, 0.1531, 0.6643], ["O", 0.0945, 0.5866, 0.8011], ["O", 0.9687, 0.0833, 0.825], ["Be", 0.8576, 0.461, 0.7263], ["O", 0.621, 0.3022, 0.9613], ["O", 0.5053, 0.0244, 0.9601], ["O", 0.07, 0.0072, 0.8784], ["O", 0.6816, 0.4284, 0.8755], ["O", 0.6938, 0.5088, 0.821], ["O", 0.2978, 0.6333, 0.7729], ["O", 0.0219, 0.0194, 0.6502], ["Be", 0.8567, 0.943, 0.9454], ["La", 0.5014, 0.4879, 0.7259], ["Be", 0.7405, 0.0811, 0.7522], ["O", 0.6771, 0.3023, 0.6514], ["Be", 0.4862, 0.7681, 0.6618], ["O", 0.9941, 0.9624, 0.9595], ["O", 0.6512, 0.1538, 0.7459], ["O", 0.1439, 0.8486, 0.649], ["Be", 0.2539, 0.7453, 0.8863], ["O", 0.0036, 0.0627, 0.7695], ["La", 0.1165, 0.4464, 0.686], ["Be", 0.908, 0.5524, 0.9472], ["O", 0.2625, 0.6663, 0.7108], ["O", 0.6247, 0.8027, 0.6477], ["O", 0.5406, 0.1962, 0.8212], ["La", 0.145, 0.1225, 0.7254], ["La", 0.3093, 0.8823, 0.6818], ["La", 0.3209, 0.7876, 0.8238], ["O", 0.0826, 0.3656, 0.7847], ["Be", 0.3316, 0.1616, 0.926], ["Be", 0.1987, 0.5246, 0.796], ["Be", 0.6694, 0.5269, 0.8535], ["Be", 0.3957, 0.186, 0.8249], ["La", 0.0778, 0.8563, 0.9209], ["O", 0.4012, 0.7843, 0.8745], ["O", 0.6591, 0.8925, 0.8903], ["O", 0.1588, 0.3073, 0.6513], ["La", 0.71, 0.2366, 0.8537], ["O", 0.9095, 0.7118, 0.8817], ["O", 0.837, 0.3425, 0.6996], ["O", 0.8406, 0.6368, 0.9607], ["O", 0.8236, 0.1672, 0.6541], ["O", 0.8133, 0.7908, 0.809], ["Be", 0.4997, 0.3391, 0.9515], ["O", 0.3366, 0.2181, 0.9624], ["O", 0.2836, 0.5403, 0.8253], ["La", 0.5049, 0.5667, 0.8125], ["O", 0.2178, 0.835, 0.9626], ["O", 0.6096, 0.5454, 0.7694], ["O", 0.3132, 0.0165, 0.9213], ["O", 0.3337, 0.6832, 0.6512], ["Be", 0.5535, 0.8859, 0.868], ["Be", 0.4485, 0.7223, 0.7664], ["Be", 0.321, 0.3217, 0.8981], ["O", 0.7672, 0.057, 0.7859], ["Be", 0.6923, 0.5881, 0.9476], ["Be", 0.2161, 0.0911, 0.8628], ["O", 0.5141, 0.4626, 0.655]]}, "structure_after_r2scan": {"lattice_angstrom": [[9.567, 5.524, 0.0], [-9.567, 5.524, 0.0], [0.0, 0.0, 45.899]], "sites_fractional": [["Ga", 0.9927, 0.4966, 0.6121], ["Ga", 0.1622, 0.8338, 0.6096], ["Ga", 0.9977, 0.9998, 0.6094], ["Ga", 0.1645, 0.3347, 0.6109], ["Ga", 0.3293, 0.6667, 0.6112], ["Ga", 0.3312, 0.1648, 0.6095], ["Ga", 0.5016, 0.4953, 0.6148], ["Ga", 0.6576, 0.8266, 0.6088], ["Ga", 0.4973, 0.0007, 0.6086], ["Ga", 0.665, 0.3284, 0.6107], ["Ga", 0.8377, 0.6799, 0.6104], ["Ga", 0.8309, 0.1652, 0.613], ["N", 0.1601, 0.663, 0.5978], ["N", 0.3295, 0.9992, 0.5958], ["N", 0.1642, 0.168, 0.5962], ["N", 0.336, 0.5003, 0.599], ["N", 0.4938, 0.8323, 0.5959], ["N", 0.5002, 0.3312, 0.5975], ["N", 0.6624, 0.6612, 0.5974], ["N", 0.8284, 0.9976, 0.598], ["N", 0.6682, 0.1658, 0.5963], ["N", 0.8291, 0.5035, 0.5985], ["N", 0.0004, 0.8382, 0.5948], ["N", 0.9967, 0.332, 0.5976], ["Ga", 0.1657, 0.6658, 0.5551], ["Ga", 0.3327, 0.0001, 0.554], ["Ga", 0.1664, 0.167, 0.5543], ["Ga", 0.3346, 0.5001, 0.5557], ["Ga", 0.4988, 0.8331, 0.5541], ["Ga", 0.5004, 0.3338, 0.555], ["Ga", 0.6656, 0.6647, 0.5549], ["Ga", 0.8328, 0.0005, 0.555], ["Ga", 0.6676, 0.1668, 0.5544], ["Ga", 0.8329, 0.5007, 0.5553], ["Ga", 0.0001, 0.834, 0.5535], ["Ga", 0.9994, 0.333, 0.5551], ["N", 0.0, 0.5, 0.5408], ["N", 0.1667, 0.8333, 0.5408], ["N", 0.0, 0.0, 0.5408], ["N", 0.1667, 0.3333, 0.5408], ["N", 0.3333, 0.6667, 0.5408], ["N", 0.3333, 0.1667, 0.5408], ["N", 0.5, 0.5, 0.5408], ["N", 0.6667, 0.8333, 0.5408], ["N", 0.5, 0.0, 0.5408], ["N", 0.6667, 0.3333, 0.5408], ["N", 0.8333, 0.6667, 0.5408], ["N", 0.8333, 0.1667, 0.5408], ["Ga", 0.0, 0.5, 0.4981], ["Ga", 0.1667, 0.8333, 0.4981], ["Ga", 0.0, 0.0, 0.4981], ["Ga", 0.1667, 0.3333, 0.4981], ["Ga", 0.3333, 0.6667, 0.4981], ["Ga", 0.3333, 0.1667, 0.4981], ["Ga", 0.5, 0.5, 0.4981], ["Ga", 0.6667, 0.8333, 0.4981], ["Ga", 0.5, 0.0, 0.4981], ["Ga", 0.6667, 0.3333, 0.4981], ["Ga", 0.8333, 0.6667, 0.4981], ["Ga", 0.8333, 0.1667, 0.4981], ["N", 0.1667, 0.6667, 0.4842], ["N", 0.3333, 1.0, 0.4842], ["N", 0.1667, 0.1667, 0.4842], ["N", 0.3333, 0.5, 0.4842], ["N", 0.5, 0.8333, 0.4842], ["N", 0.5, 0.3333, 0.4842], ["N", 0.6667, 0.6667, 0.4842], ["N", 0.8333, 1.0, 0.4842], ["N", 0.6667, 0.1667, 0.4842], ["N", 0.8333, 0.5, 0.4842], ["N", 0.0, 0.8333, 0.4842], ["N", 1.0, 0.3333, 0.4842], ["Ga", 0.1667, 0.6667, 0.4415], ["Ga", 0.3333, 1.0, 0.4415], ["Ga", 0.1667, 0.1667, 0.4415], ["Ga", 0.3333, 0.5, 0.4415], ["Ga", 0.5, 0.8333, 0.4415], ["Ga", 0.5, 0.3333, 0.4415], ["Ga", 0.6667, 0.6667, 0.4415], ["Ga", 0.8333, 1.0, 0.4415], ["Ga", 0.6667, 0.1667, 0.4415], ["Ga", 0.8333, 0.5, 0.4415], ["Ga", 0.0, 0.8333, 0.4415], ["Ga", 1.0, 0.3333, 0.4415], ["N", 0.0, 0.5, 0.4276], ["N", 0.1667, 0.8333, 0.4276], ["N", 0.0, 0.0, 0.4276], ["N", 0.1667, 0.3333, 0.4276], ["N", 0.3333, 0.6667, 0.4276], ["N", 0.3333, 0.1667, 0.4276], ["N", 0.5, 0.5, 0.4276], ["N", 0.6667, 0.8333, 0.4276], ["N", 0.5, 0.0, 0.4276], ["N", 0.6667, 0.3333, 0.4276], ["N", 0.8333, 0.6667, 0.4276], ["N", 0.8333, 0.1667, 0.4276], ["Ga", 0.0, 0.5, 0.385], ["Ga", 0.1667, 0.8333, 0.385], ["Ga", 0.0, 0.0, 0.385], ["Ga", 0.1667, 0.3333, 0.385], ["Ga", 0.3333, 0.6667, 0.385], ["Ga", 0.3333, 0.1667, 0.385], ["Ga", 0.5, 0.5, 0.385], ["Ga", 0.6667, 0.8333, 0.385], ["Ga", 0.5, 0.0, 0.385], ["Ga", 0.6667, 0.3333, 0.385], ["Ga", 0.8333, 0.6667, 0.385], ["Ga", 0.8333, 0.1667, 0.385], ["N", 0.1667, 0.6667, 0.371], ["N", 0.3333, 1.0, 0.371], ["N", 0.1667, 0.1667, 0.371], ["N", 0.3333, 0.5, 0.371], ["N", 0.5, 0.8333, 0.371], ["N", 0.5, 0.3333, 0.371], ["N", 0.6667, 0.6667, 0.371], ["N", 0.8333, 1.0, 0.371], ["N", 0.6667, 0.1667, 0.371], ["N", 0.8333, 0.5, 0.371], ["N", 0.0, 0.8333, 0.371], ["N", 1.0, 0.3333, 0.371], ["H", 0.3333, 1.0, 0.3488], ["H", 0.1667, 0.1667, 0.3488], ["H", 0.3333, 0.5, 0.3488], ["H", 0.5, 0.8333, 0.3488], ["H", 0.6667, 0.6667, 0.3488], ["H", 0.6667, 0.1667, 0.3488], ["H", 0.8333, 0.5, 0.3488], ["H", 0.0, 0.8333, 0.3488], ["H", 1.0, 0.3333, 0.3488], ["Ga", 0.0075, 0.5059, 0.0017], ["Ga", 0.1749, 0.8342, 0.0019], ["Ga", 0.0025, 0.9965, 0.9994], ["Ga", 0.1633, 0.3323, 0.0007], ["Ga", 0.3376, 0.6659, 0.9991], ["Ga", 0.3351, 0.1718, 0.0024], ["Ga", 0.5063, 0.5027, 0.0015], ["Ga", 0.6752, 0.8363, 0.9968], ["Ga", 0.5019, 0.9997, 0.0008], ["Ga", 0.6642, 0.3321, 0.0016], ["Ga", 0.8391, 0.6661, 0.0011], ["Ga", 0.8323, 0.1719, 0.9994], ["N", 0.1746, 0.6688, 0.0156], ["N", 0.3376, 0.0052, 0.0145], ["N", 0.1646, 0.1646, 0.0145], ["N", 0.3357, 0.4984, 0.0134], ["N", 0.5064, 0.8336, 0.0125], ["N", 0.5017, 0.3358, 0.0159], ["N", 0.6737, 0.6717, 0.0139], ["N", 0.8375, 0.005, 0.0124], ["N", 0.6654, 0.1662, 0.0152], ["N", 0.8346, 0.4973, 0.0143], ["N", 0.0054, 0.8316, 0.0142], ["N", 0.9995, 0.3357, 0.0144], ["Ga", 0.168, 0.6669, 0.0572], ["Ga", 0.3343, 0.001, 0.0569], ["Ga", 0.1657, 0.1661, 0.0567], ["Ga", 0.3335, 0.4999, 0.0562], ["Ga", 0.5013, 0.8331, 0.0557], ["Ga", 0.5004, 0.3338, 0.0575], ["Ga", 0.6678, 0.6682, 0.0563], ["Ga", 0.8335, 0.0006, 0.0555], ["Ga", 0.6666, 0.1665, 0.057], ["Ga", 0.8333, 0.4994, 0.0568], ["Ga", 0.0007, 0.8333, 0.0567], ["Ga", 0.9994, 0.3332, 0.0566], ["N", 0.0, 0.5, 0.0705], ["N", 0.1667, 0.8333, 0.0705], ["N", 0.0, 0.0, 0.0705], ["N", 0.1667, 0.3333, 0.0705], ["N", 0.3333, 0.6667, 0.0705], ["N", 0.3333, 0.1667, 0.0705], ["N", 0.5, 0.5, 0.0705], ["N", 0.6667, 0.8333, 0.0705], ["N", 0.5, 0.0, 0.0705], ["N", 0.6667, 0.3333, 0.0705], ["N", 0.8333, 0.6667, 0.0705], ["N", 0.8333, 0.1667, 0.0705], ["Ga", 0.0, 0.5, 0.1132], ["Ga", 0.1667, 0.8333, 0.1132], ["Ga", 0.0, 0.0, 0.1132], ["Ga", 0.1667, 0.3333, 0.1132], ["Ga", 0.3333, 0.6667, 0.1132], ["Ga", 0.3333, 0.1667, 0.1132], ["Ga", 0.5, 0.5, 0.1132], ["Ga", 0.6667, 0.8333, 0.1132], ["Ga", 0.5, 0.0, 0.1132], ["Ga", 0.6667, 0.3333, 0.1132], ["Ga", 0.8333, 0.6667, 0.1132], ["Ga", 0.8333, 0.1667, 0.1132], ["N", 0.1667, 0.6667, 0.1271], ["N", 0.3333, 1.0, 0.1271], ["N", 0.1667, 0.1667, 0.1271], ["N", 0.3333, 0.5, 0.1271], ["N", 0.5, 0.8333, 0.1271], ["N", 0.5, 0.3333, 0.1271], ["N", 0.6667, 0.6667, 0.1271], ["N", 0.8333, 1.0, 0.1271], ["N", 0.6667, 0.1667, 0.1271], ["N", 0.8333, 0.5, 0.1271], ["N", 0.0, 0.8333, 0.1271], ["N", 1.0, 0.3333, 0.1271], ["Ga", 0.1667, 0.6667, 0.1698], ["Ga", 0.3333, 1.0, 0.1698], ["Ga", 0.1667, 0.1667, 0.1698], ["Ga", 0.3333, 0.5, 0.1698], ["Ga", 0.5, 0.8333, 0.1698], ["Ga", 0.5, 0.3333, 0.1698], ["Ga", 0.6667, 0.6667, 0.1698], ["Ga", 0.8333, 1.0, 0.1698], ["Ga", 0.6667, 0.1667, 0.1698], ["Ga", 0.8333, 0.5, 0.1698], ["Ga", 0.0, 0.8333, 0.1698], ["Ga", 1.0, 0.3333, 0.1698], ["N", 0.0, 0.5, 0.1837], ["N", 0.1667, 0.8333, 0.1837], ["N", 0.0, 0.0, 0.1837], ["N", 0.1667, 0.3333, 0.1837], ["N", 0.3333, 0.6667, 0.1837], ["N", 0.3333, 0.1667, 0.1837], ["N", 0.5, 0.5, 0.1837], ["N", 0.6667, 0.8333, 0.1837], ["N", 0.5, 0.0, 0.1837], ["N", 0.6667, 0.3333, 0.1837], ["N", 0.8333, 0.6667, 0.1837], ["N", 0.8333, 0.1667, 0.1837], ["Ga", 0.0, 0.5, 0.2263], ["Ga", 0.1667, 0.8333, 0.2263], ["Ga", 0.0, 0.0, 0.2263], ["Ga", 0.1667, 0.3333, 0.2263], ["Ga", 0.3333, 0.6667, 0.2263], ["Ga", 0.3333, 0.1667, 0.2263], ["Ga", 0.5, 0.5, 0.2263], ["Ga", 0.6667, 0.8333, 0.2263], ["Ga", 0.5, 0.0, 0.2263], ["Ga", 0.6667, 0.3333, 0.2263], ["Ga", 0.8333, 0.6667, 0.2263], ["Ga", 0.8333, 0.1667, 0.2263], ["N", 0.1667, 0.6667, 0.2403], ["N", 0.3333, 1.0, 0.2403], ["N", 0.1667, 0.1667, 0.2403], ["N", 0.3333, 0.5, 0.2403], ["N", 0.5, 0.8333, 0.2403], ["N", 0.5, 0.3333, 0.2403], ["N", 0.6667, 0.6667, 0.2403], ["N", 0.8333, 1.0, 0.2403], ["N", 0.6667, 0.1667, 0.2403], ["N", 0.8333, 0.5, 0.2403], ["N", 0.0, 0.8333, 0.2403], ["N", 1.0, 0.3333, 0.2403], ["H", 0.3333, 1.0, 0.2625], ["H", 0.1667, 0.1667, 0.2625], ["H", 0.3333, 0.5, 0.2625], ["H", 0.5, 0.8333, 0.2625], ["H", 0.6667, 0.6667, 0.2625], ["H", 0.6667, 0.1667, 0.2625], ["H", 0.8333, 0.5, 0.2625], ["H", 0.0, 0.8333, 0.2625], ["H", 1.0, 0.3333, 0.2625], ["O", 0.2567, 0.0408, 0.8355], ["O", 0.2921, 0.3498, 0.7581], ["Be", 0.5879, 0.4278, 0.9019], ["O", 0.628, 0.6399, 0.8568], ["La", 0.9705, 0.3333, 0.9248], ["Be", 0.9635, 0.5465, 0.8186], ["O", 0.1574, 0.7407, 0.8618], ["La", 0.8276, 0.876, 0.8604], ["O", 0.6792, 0.5761, 0.9151], ["La", 0.1262, 0.6867, 0.7516], ["Be", 0.1587, 0.1665, 0.6518], ["Be", 0.2049, 0.2316, 0.9503], ["Be", 0.9423, 0.7642, 0.7183], ["O", 0.9551, 0.4606, 0.6516], ["O", 0.544, 0.4984, 0.9621], ["Be", 0.6451, 0.9476, 0.8061], ["O", 0.3272, 0.6608, 0.9593], ["Be", 0.0506, 0.1214, 0.8999], ["Be", 0.9225, 0.0923, 0.7936], ["Be", 0.0103, 0.7108, 0.859], ["O", 0.8643, 0.385, 0.8154], ["Be", 0.2005, 0.6809, 0.9493], ["O", 0.8798, 0.4989, 0.9165], ["Be", 0.4231, 0.7373, 0.7147], ["Be", 0.8261, 0.3099, 0.664], ["Be", 0.3562, 0.9582, 0.9472], ["O", 0.5457, 0.8024, 0.7922], ["Be", 0.6435, 0.1725, 0.9553], ["O", 0.0932, 0.3112, 0.7244], ["O", 0.3002, 0.1216, 0.7654], ["O", 0.9513, 0.6152, 0.7125], ["O", 0.5112, 0.843, 0.6914], ["La", 0.476, 0.6671, 0.9185], ["Be", 0.812, 0.6571, 0.8165], ["O", 0.1933, 0.7047, 0.9164], ["O", 0.3073, 0.1811, 0.6491], ["O", 0.7521, 0.1678, 0.8986], ["O", 0.5533, 0.1407, 0.6972], ["Be", 0.7606, 0.0364, 0.9046], ["O", 0.3452, 0.4673, 0.9001], ["O", 0.3457, 0.2961, 0.699], ["O", 0.7944, 0.1946, 0.9609], ["O", 0.0465, 0.8957, 0.6973], ["Be", 0.1502, 0.3492, 0.7559], ["O", 0.8924, 0.0306, 0.9166], ["La", 0.6638, 0.3546, 0.7805], ["Be", 0.5171, 0.0649, 0.7267], ["Be", 0.3182, 0.259, 0.7789], ["Be", 0.3227, 0.9953, 0.763], ["O", 0.0324, 0.5455, 0.9618], ["La", 0.773, 0.5405, 0.6764], ["La", 0.1548, 0.3032, 0.8424], ["O", 0.4853, 0.0171, 0.6478], ["La", 0.7789, 0.9551, 0.6815], ["Be", 0.6849, 0.2608, 0.715], ["Be", 0.0228, 0.8718, 0.6625], ["O", 0.6088, 0.9628, 0.8384], ["Be", 0.8067, 0.5633, 0.898], ["O", 0.2517, 0.8783, 0.7855], ["Be", 0.9676, 0.4122, 0.7862], ["O", 0.7727, 0.7179, 0.7116], ["O", 0.6796, 0.3993, 0.7259], ["O", 0.7747, 0.0044, 0.729], ["Be", 0.3941, 0.3198, 0.6672], ["O", 0.4632, 0.3089, 0.9169], ["O", 0.306, 0.2454, 0.8677], ["O", 0.9528, 0.6766, 0.8272], ["La", 0.7652, 0.8158, 0.757], ["O", 0.7067, 0.8346, 0.9569], ["La", 0.077, 0.9408, 0.7993], ["O", 0.9875, 0.809, 0.7527], ["O", 0.0419, 0.2497, 0.8853], ["O", 0.5047, 0.7045, 0.7375], ["O", 0.3635, 0.2999, 0.8102], ["O", 0.8702, 0.7374, 0.6494], ["O", 0.9034, 0.4475, 0.7588], ["O", 0.1285, 0.3018, 0.9615], ["O", 0.3678, 0.956, 0.7345], ["O", 0.1983, 0.185, 0.9189], ["Be", 0.5735, 0.1526, 0.6643], ["O", 0.0917, 0.5839, 0.8011], ["O", 0.9678, 0.0816, 0.825], ["Be", 0.8571, 0.4605, 0.7266], ["O", 0.621, 0.3014, 0.9616], ["O", 0.5056, 0.0245, 0.9601], ["O", 0.0688, 0.005, 0.8793], ["O", 0.6802, 0.4299, 0.876], ["O", 0.6919, 0.5077, 0.8211], ["O", 0.2975, 0.632, 0.7734], ["O", 0.0226, 0.0193, 0.6505], ["Be", 0.8568, 0.9436, 0.9457], ["La", 0.5026, 0.4874, 0.7256], ["Be", 0.7394, 0.0813, 0.7525], ["O", 0.6755, 0.3015, 0.6513], ["Be", 0.4846, 0.7699, 0.6618], ["O", 0.9947, 0.9637, 0.9598], ["O", 0.6497, 0.1532, 0.7459], ["O", 0.1439, 0.8475, 0.6486], ["Be", 0.252, 0.7409, 0.8863], ["O", 0.0035, 0.0639, 0.7693], ["La", 0.1155, 0.4502, 0.6859], ["Be", 0.9072, 0.5505, 0.9473], ["O", 0.2612, 0.6675, 0.711], ["O", 0.6231, 0.8031, 0.6478], ["O", 0.5346, 0.1991, 0.8216], ["La", 0.1475, 0.1234, 0.7257], ["La", 0.3076, 0.8842, 0.6821], ["La", 0.3198, 0.7853, 0.8238], ["O", 0.0812, 0.3645, 0.7844], ["Be", 0.3319, 0.1614, 0.9263], ["Be", 0.1968, 0.5222, 0.7962], ["Be", 0.668, 0.5262, 0.8536], ["Be", 0.388, 0.1853, 0.8263], ["La", 0.0768, 0.8554, 0.921], ["O", 0.4012, 0.7848, 0.8753], ["O", 0.6594, 0.8929, 0.8905], ["O", 0.157, 0.3067, 0.6513], ["La", 0.7021, 0.2336, 0.8538], ["O", 0.9097, 0.7103, 0.8821], ["O", 0.836, 0.3414, 0.6994], ["O", 0.8411, 0.6369, 0.9606], ["O", 0.822, 0.1675, 0.6537], ["O", 0.8114, 0.7898, 0.809], ["Be", 0.5005, 0.3387, 0.9519], ["O", 0.3361, 0.2175, 0.9627], ["O", 0.2808, 0.5377, 0.8256], ["La", 0.5029, 0.5651, 0.8127], ["O", 0.2186, 0.8354, 0.9627], ["O", 0.6049, 0.5388, 0.7695], ["O", 0.3145, 0.0172, 0.9214], ["O", 0.3325, 0.6835, 0.6512], ["Be", 0.553, 0.8848, 0.8681], ["Be", 0.4478, 0.7211, 0.7665], ["Be", 0.3229, 0.3193, 0.898], ["O", 0.7665, 0.0562, 0.7859], ["Be", 0.6923, 0.5897, 0.9478], ["Be", 0.2148, 0.0856, 0.8636], ["O", 0.5146, 0.4623, 0.6548]]}, "definitions": "The barrier for holes is the channel's valence edge less the insulator's, and that for electrons is the insulator's conduction edge less the channel's. By our own rule, the glass's valence edge passes over one filled level for every 20 anions, which in oxides usually puts it 0.2 to 0.7 eV under the highest, and with nitrogen can put it further. Its conduction edge passes over up to as many empty levels that are spread over fewer than ten atoms.", "run_times": ["r²SCAN and HSE06 on the channel's crystal (4 atoms): 11 s on 16 vCPUs (Intel Xeon).", "melt, quench and vibrations of the glass with PET-MAD, 6 runs (129 atoms): 2,774 to 3,009 s each on 4 vCPUs (AMD EPYC).", "r²SCAN relaxation of the glass in the DFT code, 6 runs (129 atoms): 213 to 464 s each on 16 vCPUs (AMD EPYC, Intel Xeon).", "levels of the glass in the DFT code, once with HSE06 and twice with dielectric-dependent PBE0, 6 runs (129 atoms): 229 to 921 s each on 16 vCPUs (AMD EPYC, Intel Xeon).", "melt and quench of the insulator on the channel with PET-MAD, 10 runs (306 atoms): 874 to 2,313 s each on 16 vCPUs (AMD EPYC, Intel Xeon).", "r²SCAN relaxation of the stack in the DFT code, 10 runs (396 atoms): 317 to 1,537 s each on 16 vCPUs (AMD EPYC, Intel Xeon)."]}